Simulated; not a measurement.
{"step": "SiHI3* → SiI3* + H*", "face": "CoSi₂(110)", "about": "Part of a network of reactions for the thermal atomic layer deposition of CoSi2 on itself. The slab was cut from the crystal at rev-vdW-DF2's lattice (a = 5.349 Å), and is 7.6 Å thick, with its lowest 60% of atoms held and Co and Si outermost. In rev-vdW-DF2 its surface energy is 16% above that of the lowest face that was tried, (111), at chemical potentials midway between those of the film's equilibria with its two neighbouring solids. In rev-vdW-DF2's tests of this slab with Cl, CO and an adatom, a finer k-mesh than the energies' moved an energy of adsorption by up to 0.03 eV (1.8%), a wider cell (where the site was the same) by 0.02 eV (1.3%), and more held layers by 0.03 eV (1.8%), where the percentages are of those energies' mean size.", "method": "Plane-wave PAW DFT in our DFT code. rev-vdW-DF2 made the structures and vibrations, from starts that learned potentials proposed, and r²SCAN+rVV10, optB88-vdW and RPBE are single points on those structures. optB88-vdW is close kin to rev-vdW-DF2, so their agreement shows little, and RPBE has no dispersion, so it binds large fragments too weakly. A star marks what is adsorbed. Each fragment is alone in its cell on a clean face, where a film that grows is crowded and rough. Energies are electronic, with no zero-point energy unless they say so. The slab is Co30Si60, with its lowest 54 atoms held, in a cell of 1.21 nm² by 27.5 Å, with a dipole correction. Its k-mesh is 2×2 shifted for structures and 3×3 shifted for energies, which are extrapolated from a Gaussian smearing of 0.2 eV. Each energy had a search for lower electronic states. rev-vdW-DF2's also tested for a magnet, and the other methods have spin only where it found one. Wavenumbers are with the slab held still, so by the reduced mass the stretch of a bond to one of its atoms is too low, by up to about half where that atom is much the lighter. Reactants and products are each at their lowest found, and apart, from runs that aren't among those timed here. For a metal complex that any cycle doses, a whole silane, H2, O2, O3 and N2O, that is only among the forms in which it lands from the gas. Free molecules and solids were relaxed in rev-vdW-DF2 too, in cells and meshes of their own, and each method has one cutoff for them and the slab. Atoms count as bonded within 1.22 times the sum of their covalent radii plus 0.1 Å, and hollows of different stacking aren't told apart.", "search": "The learned potential PET-MAD began 18 scans and 40 guesses with the bonds half made, and refined the lowest, which it also tried at 24 other places. Another learned potential climbed from 32 copies of the lowest tops. DFT tried 3 of the lowest paths, and a lower one may exist. Moves between sites and conformers are taken to be faster than the step. One calculator jumped between all these structures, which is the likely cause of any warning on its trajectory's energy.", "known_errors": ["Against 15 barriers of small molecules on Ru, Rh, Ir and NiAl, derived from measurements (three are those of functionals that match molecular beams, one of them RPBE), the mean absolute error was 0.41 eV (46% of the mean size) in rev-vdW-DF2, 0.50 (55%) in r²SCAN+rVV10, 0.35 (39%) in optB88-vdW and 0.16 (18%) in RPBE. On average rev-vdW-DF2 put the 7 from the gas 0.56 eV (77%) too low, the 5 splittings on the surface 0.29 eV (31%) too low and the 3 recombinations 0.28 eV (22%) too high. In rev-vdW-DF2, 29 differences between them of over 0.2 eV (0.87 on average) were 58% off, and 86% had the right sign. So rev-vdW-DF2 missed our pass mark (0.2 eV and 25%, with differences under 50% off and 85% right in sign). RPBE met it. Trends between faces are barely tested. No measured case had a halogen, a precursor or a large ligand, or was on Mo or a silicide.", "A random 162 steps were searched again on PET-MAD alone, about three times as hard and from another seed. In rev-vdW-DF2 its top was over 0.1 eV lower (about 14% of a typical barrier) in 24, and that much higher in 11. Only 10 of the lower ones were converged saddles that lead to the products, and those were at most 0.5 eV lower.", "As a test of the program alone, VASP made r²SCAN+rVV10 single points on the same structures for 1099 steps of smaller fragments without spin. Its barriers differed from our DFT code's by a mean 0.004 eV (0.6% of their mean size), and by at most 0.03."], "outcome": "The top is a saddle that was converged on DFT's forces, with a negative curvature along its mode. DFT relaxations from its two sides gave the structures before and after it. Those could stop at 0.05 eV/Å, so either may be a shelf and no true minimum. The saddle's mode hardly changes the reacting Si–H distance, so it's mainly another motion, such as a turn, a slide or an approach to the slab.", "top_above_the_reactants_eV": {"rev-vdW-DF2": 0.29, "r²SCAN+rVV10": 0.35, "optB88-vdW": 0.23, "RPBE": -0.04, "range": "0.39 eV, 171% of their mean size (0.12 eV without RPBE)"}, "top_above_the_free_molecule_eV": {"rev-vdW-DF2": -0.81, "r²SCAN+rVV10": -0.87, "optB88-vdW": -0.92, "RPBE": 0.15, "range": "1.07 eV, 156% of their mean size (0.11 eV without RPBE)", "signs": "differ, but only by RPBE's"}, "reaction_energy_eV": {"rev-vdW-DF2": -1.06, "r²SCAN+rVV10": -1.21, "optB88-vdW": -0.95, "RPBE": -1.02, "range": "0.26 eV, 25% of their mean size (0.26 eV without RPBE)", "signs": "agree"}, "rates": {"about": "By transition-state theory, at kT/h over the highest in free energy of the top and the two sides, with no tunnelling, diffusion or count of equivalent paths. Where two fragments meet, a constant is per site, and is to be multiplied by both coverages. The adsorbate's atoms vibrate harmonically on a rigid slab, with imaginary modes and those under 50 cm⁻¹ raised to that, which understates the entropy of what is loosely bound.", "°C": [200, 300, 400], "forward": {"rev-vdW-DF2_zero_point_change_to_the_top_eV": -0.03, "rev-vdW-DF2_prefactor_over_the_top_at_300_°C_per_s": "3.8e+12", "log10_rate_constant_per_s": {"rev-vdW-DF2": [9.8, 10.3, 10.6], "r²SCAN+rVV10": [9.2, 9.8, 10.2], "optB88-vdW": [10.3, 10.7, 11.0], "RPBE": [13.0, 13.1, 13.1], "range": [3.8, 3.3, 2.9], "range_without_RPBE": [1.1, 0.9, 0.8]}}, "backward": {"rev-vdW-DF2_zero_point_change_to_the_top_eV": 0.01, "rev-vdW-DF2_prefactor_over_the_top_at_300_°C_per_s": "2.8e+12", "log10_rate_constant_per_s": {"rev-vdW-DF2": [-2.0, 0.5, 2.3], "r²SCAN+rVV10": [-4.2, -1.3, 0.8], "optB88-vdW": [-0.3, 1.9, 3.5], "RPBE": [1.6, 3.7, 5.1], "range": [5.8, 5.0, 4.3], "range_without_RPBE": [3.9, 3.2, 2.7]}}, "from_the_gas": {"about": "Of an ideal gas that is trapped at every collision, and then either leaves or takes this step, on 15 sites a nm².", "collisions_per_site_and_s_at_10_Pa": [4000.0, 3600.0, 3300.0], "log10_chance_per_collision": {"rev-vdW-DF2": [0.0, 0.0, 0.0], "r²SCAN+rVV10": [0.0, 0.0, 0.0], "optB88-vdW": [0.0, 0.0, 0.0], "RPBE": [-7.2, -6.5, -6.1], "range": [7.2, 6.5, 6.1], "range_without_RPBE": [0.0, 0.0, 0.0]}}}, "in_rev-vdW-DF2": {"apart": {"SiHI3*": "I to 1 Co (×2)", "H*": "H to 1 Co and 1 Si", "SiI3*": "I to 1 Co; Si to 1 Co and 1 Si; I to 1 Si"}, "along_the_path": {"before": {"eV_against_the_top_on_the_structures_mesh": 0.0, "parting_Si2–H3_Å": 1.54, "bonded": "H to 1 Co"}, "top": {"eV_against_the_top_on_the_structures_mesh": 0.0, "parting_Si2–H3_Å": 1.55, "bonded": "H to 1 Co"}, "after": {"eV_against_the_top_on_the_structures_mesh": -1.08, "parting_Si2–H3_Å": 2.52, "bonded": "Si to 1 Co; H to 1 Co and 1 Si; I to 1 Co and 1 Si"}}, "at_the_top": {"bonds_to_the_slab_Å": {"H3–Co(s)": [1.67]}, "own_bonds_Å": {"I1–Si2": 2.46, "Si2–H3": 1.55, "Si2–I4": 2.46, "Si2–I5": 2.45}, "bader_charge_e": -0.03, "bader_charges_e": {"I1": -0.43, "Si2": 1.81, "H3": -0.57, "I4": -0.43, "I5": -0.42}, "work_function_eV": {"clean": 5.09, "with_it": 4.88}, "d_band_centre_of_the_bonded_atoms_when_clean_eV": -1.17, "largest_move_of_a_slab_atom_Å": 0.08, "wavenumbers_cm-1": "22i 1 10 13 33 40 71 74 92 204 376 383 416 754 1867", "structure_Å": "I1 0.00 0.00 3.82; Si2 -0.20 -2.36 3.15; H3 0.31 -2.38 1.68; I4 1.51 -3.78 4.19; I5 -2.45 -3.22 3.61; Co(s) -0.11 -2.43 0.07"}}, "notes": ["SiHI3* is taken as it lands from the gas, with no full bond from its Si to the slab. A form with one may be much lower, and may be the one in which it lands on another face.", "In RPBE the reactant lies above the free molecule at this structure, so that method's rates here mean little.", "In RPBE the top lies below the reactants or the products, so the barrier is only the rise to the higher of those."], "doubts": ["Some of these results are doubtful; see the notes after them."], "notes_on_the_results": {"doubts": ["On PET-MAD the molecule broke as it landed in 38 of 112 tries, so it probably also has a faster way to split than this one."]}, "run_times": ["a search for a fragment's poses with the learned potential PET-MAD (95 atoms): 920 s on 16 vCPUs (Intel Xeon).", "a search for a step's saddles with the learned potential PET-MAD (95 atoms): 1,859 s on 16 vCPUs (Intel Xeon).", "rev-vdW-DF2 search for a saddle and its ends in our DFT code, with the learned potential PET-MAD choosing the steps, 2 runs (95 atoms): 2,278 to 3,193 s each on 16 vCPUs (AMD EPYC, Intel Xeon).", "rev-vdW-DF2 relaxation of a slab in our DFT code (90 atoms): 25 s on 16 vCPUs (AMD EPYC).", "rev-vdW-DF2 single point on a slab in our DFT code, with a search for lower electronic states, 3 runs (90 to 95 atoms): 54 to 509 s each on 16 vCPUs (Intel Xeon).", "r²SCAN+rVV10 single point on a slab in our DFT code, with a search for lower electronic states, 2 runs (90 to 95 atoms): 141 to 262 s each on 16 vCPUs (AMD EPYC, Intel Xeon).", "optB88-vdW single point on a slab in our DFT code, with a search for lower electronic states, 2 runs (90 to 95 atoms): 66 to 86 s each on 16 vCPUs (AMD EPYC).", "RPBE single point on a slab in our DFT code, with a search for lower electronic states, 2 runs (90 to 95 atoms): 37 to 65 s each on 16 vCPUs (AMD EPYC).", "searches for saddles and their ends with a learned potential, and not DFT (95 atoms): 33 s on one shared H100.", "rev-vdW-DF2 force constants of an adsorbate by finite differences in our DFT code (95 atoms): 759 s on 16 vCPUs (AMD EPYC)."]}